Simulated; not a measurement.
{"formula": "SiC", "space_group": "P3m1", "property": "lattice thermal conductivity", "of": {"temperature_K": 600}, "method": {"name": "the phonons' Boltzmann equation with three-phonon, four-phonon and isotope scattering, and wave-like tunnelling between branches, on forces from r²SCAN", "program": "Our DFT code, phono3py 4.13 and FourPhonon 1.3, with our own scripts for the force constants", "known_error": "In our test of r²SCAN near 300 K on 44 crystals that are bonded in three dimensions, it lay typically 13% above single crystals' measured values and 50% above polycrystals', and one in ten was off by a factor of 2."}, "notes": ["The conductivity is a mean over directions, for the perfect lattice as it is at 0 K, whether or not that survives to this temperature.", "The force constants were fitted to the forces in 50 randomly displaced supercells, with Born charges found by perturbation theory in our DFT code with r²SCAN.", "The strongest bonds set the cubic forces' share, which says little of a loosely held atom.", "The carriers' medians are weighted by the heat that each mode carries, and that of the free path needn't be the product of the other two. These medians follow whichever modes still carry the heat, so more scattering can raise them.", "Branches are counted from the lowest at each wavevector.", "The phonons' mesh has 243 wavevectors, and a listed mode's share of the heat is that of all its equivalent wavevectors together. The modes nearest Γ also stand for the longer waves that the mesh misses, so their shares, and those of the lowest frequencies, depend on the mesh.", "Tunnelling between branches is in the conductivity, and is left out of the shares of the heat and of the medians.", "The grains' walls are taken to scatter every phonon.", "An element's sites are numbered in the order in which the structure lists them.", "Wavevectors q are in the reciprocal axes of the conventional cell.", "The remaining notes are on the crystal's structure and ground state.", "The gap in r²SCAN is typically 20 to 30% too narrow, by our tests."], "caution": "Some of these results are doubtful; see the notes after them.", "values": {"conductivity_W_per_m_K": 130, "conductivity_by_axis_W_per_m_K": null, "isotopically_pure_conductivity_W_per_m_K": 130, "conductivity_in_100_nm_grains_W_per_m_K": 59, "frequency_below_which_heat_is_carried_in_100_nm_grains_cm-1": {"50%": 290, "90%": 477}, "percent_of_heat_by_the_lowest_three_branches_in_100_nm_grains": 15, "lattice_thermal_diffusivity_mm2_per_s": 38, "isochoric_heat_capacity_MJ_per_m3_K": 3.33, "heat_carriers": {"median_free_path_nm": 110, "median_speed_km_per_s": 6.7, "median_lifetime_ps": 17, "percent_of_heat_capacity_that_carries_half_the_heat": 2.0}, "frequency_below_which_heat_is_carried_cm-1": {"50%": 204, "90%": 398}, "percent_of_heat_by_frequency_cm-1": {"0 to 50": 7, "50 to 100": 1, "100 to 150": 18, "150 to 200": 24, "200 to 250": 11, "250 to 300": 14, "300 to 350": 11, "350 to 400": 6, "400 to 450": 4, "450 to 500": 2, "over 500": 4}, "percent_of_heat_by_branch": {"1": 10, "2": 8, "3": 6, "4": 7, "5": 7, "6": 4, "7 to 84": 58}, "modes_that_carry_the_most_heat": [{"branch": 9, "at": "q = (1/9, 0, 0)", "equivalent_wavevectors": 6, "frequency_cm-1": 175, "speed_km_per_s": 12, "lifetime_ps": 36, "percent_of_heat": 4.1}, {"branch": 9, "at": "q = (1/9, 0, 1/3)", "equivalent_wavevectors": 6, "frequency_cm-1": 178, "speed_km_per_s": 11, "lifetime_ps": 34, "percent_of_heat": 3.1}, {"branch": 9, "at": "q = (0, 1/9, 1/3)", "equivalent_wavevectors": 6, "frequency_cm-1": 179, "speed_km_per_s": 10, "lifetime_ps": 29, "percent_of_heat": 2.3}, {"branch": 5, "at": "q = (0, 0, 1/3)", "equivalent_wavevectors": 2, "frequency_cm-1": 46, "speed_km_per_s": 7.2, "lifetime_ps": 410, "percent_of_heat": 2.2}, {"branch": 4, "at": "q = (0, 0, 1/3)", "equivalent_wavevectors": 2, "frequency_cm-1": 46, "speed_km_per_s": 7.2, "lifetime_ps": 410, "percent_of_heat": 2.2}, {"branch": 1, "at": "q = (1/9, 0, 1/3)", "equivalent_wavevectors": 6, "frequency_cm-1": 105, "speed_km_per_s": 7.2, "lifetime_ps": 43, "percent_of_heat": 1.7}, {"branch": 1, "at": "q = (0, 1/9, 1/3)", "equivalent_wavevectors": 6, "frequency_cm-1": 105, "speed_km_per_s": 7.1, "lifetime_ps": 42, "percent_of_heat": 1.6}, {"branch": 1, "at": "q = (1/9, 0, 0)", "equivalent_wavevectors": 6, "frequency_cm-1": 100, "speed_km_per_s": 7.0, "lifetime_ps": 39, "percent_of_heat": 1.6}], "heat_capacity_weighted_anharmonic_linewidth_percent_of_frequency": 0.38, "cubic_forces_at_classical_thermal_displacements_percent_of_harmonic": 14, "four_phonon_percent_of_heat_carrying_phonons_scattering": 3, "tunnelling_percent_of_conductivity": 2}, "structure": {"cell": {"a": 3.079, "c": 35.243}, "sites": [["Si", "1a", 0, 0, 0], ["Si", "1a", 0, 0, 0.143], ["Si", "1a", 0, 0, 0.3572], ["Si", "1a", 0, 0, 0.5714], ["Si", "1a", 0, 0, 0.7143], ["Si", "1b", "1/3", "2/3", 0.0715], ["Si", "1b", "1/3", "2/3", 0.2857], ["Si", "1b", "1/3", "2/3", 0.4286], ["Si", "1b", "1/3", "2/3", 0.6429], ["Si", "1b", "1/3", "2/3", 0.8572], ["Si", "1c", "2/3", "1/3", 0.2143], ["Si", "1c", "2/3", "1/3", 0.5], ["Si", "1c", "2/3", "1/3", 0.7857], ["Si", "1c", "2/3", "1/3", 0.9286], ["C", "1a", 0, 0, 0.0536], ["C", "1a", 0, 0, 0.1965], ["C", "1a", 0, 0, 0.4109], ["C", "1a", 0, 0, 0.6249], ["C", "1a", 0, 0, 0.7679], ["C", "1b", "1/3", "2/3", 0.1252], ["C", "1b", "1/3", "2/3", 0.3392], ["C", "1b", "1/3", "2/3", 0.4822], ["C", "1b", "1/3", "2/3", 0.6966], ["C", "1b", "1/3", "2/3", 0.9109], ["C", "1c", "2/3", "1/3", 0.2679], ["C", "1c", "2/3", "1/3", 0.5536], ["C", "1c", "2/3", "1/3", 0.8392], ["C", "1c", "2/3", "1/3", 0.9822]], "relaxed_in": "r²SCAN", "starting_structure": "a measured one from the Crystallography Open Database"}, "ground_state": {"method": "r²SCAN", "program": "our DFT code", "energy_above_hull_meV_per_atom": 0, "magnetic_order": "none"}, "notes_on_the_results": {"notes": ["The values by direction aren't settled, since the mesh of phonons is too coarse for them.", "The conductivity would be 4% higher without four-phonon scattering, and 3% lower in the relaxation-time approximation.", "Tunnelling isn't calculated again for the mean values without four-phonon scattering, with one isotope of each element and in grains, but is held at 3.0 W/(m K).", "By the fitted force constants, the lowest optical mode at Γ is 68 cm⁻¹, moving the atoms mostly perpendicular to c, with 70% of its kinetic energy on Si (10% on Si11) and 30% on C; and the lowest mode of the waves that double the cell, at A, is 34 cm⁻¹, moving the atoms mostly perpendicular to c, with 70% of its kinetic energy on Si and 30% on C. Under 40 cm⁻¹ the fit can be off by tens of cm⁻¹, and can hide a weak instability.", "A separate calculation of its harmonic spectrum, by frozen waves, found no imaginary mode at its own wavevectors.", "The remaining notes are on the crystal's structure and ground state.", "Another structure of this formula is level with the crystal within the error of its estimate. The estimate rests on a stored DFT result in VASP's r²SCAN, shifted by a fit to the scale of our DFT code's r²SCAN. Only the shift depends on a structure that a learned potential relaxed."]}, "run_times": {"this_property": ["Drawing of randomly displaced supercells: 3 s on 4 vCPUs (AMD EPYC).", "Our DFT code, r²SCAN single point, 54 runs: from 9 s (84 atoms, 9 k-points) to 43 s (140 atoms, 15 k-points) on 16 vCPUs (AMD EPYC), summing to 18 min.", "Our DFT code, r²SCAN DFPT permittivity and Born charges with their ground state (28 atoms, 64 k-points, further k-points of its own for the field's response): 38 s on 16 vCPUs (AMD EPYC).", "phono3py and FourPhonon, phonon Boltzmann transport with three-phonon scattering and randomly sampled four-phonon processes, after a fit of force constants to given forces (28 atoms, 243 three-phonon q-points): 12 min on 16 vCPUs (Intel Xeon).", "Together these used 8.2 vCPU-hours."]}}